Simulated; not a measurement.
{"formula": "C4H12ClP", "space_group": "P6_3mc", "property": "refractive index and optical absorption", "method": {"name": "r²SCAN+rVV10 by independent particles, moved to HSE06's gap, without excitons, local fields, phonons or spin–orbit coupling", "program": "dft", "known_error": "In our tests on three crystals of molecules or rare-gas atoms the refractive index was 6 to 9% too high, partly because their relaxed cells are denser than the measured ones."}, "notes": ["The onsets rest on HSE06's gap, which is too narrow in such crystals, and leave out excitons, which lower a real edge and so take back much of that error, or reverse it. In our two tests, that gap lay 0.3 and 0.4 eV above the measured edge of absorption.", "The remaining notes are on the crystal's structure and ground state.", "In a crystal of molecules, the gap in r²SCAN+rVV10 was typically 35 to 45% narrower than by G₀W₀ in our tests."], "values": {"refractive_index_at_long_wavelengths": 1.57, "electronic_permittivity": 2.47, "refractive_index_at_589_nm": 1.59, "refractive_index_at_589_nm_by_polarisation": {"across c": 1.59, "along c": 1.58}, "birefringence_at_long_wavelengths": 0.009, "birefringence_at_589_nm": 0.01, "abbe_number": 53, "onset_of_direct_absorption_at_1_per_μm_eV": 6.33, "onset_above_band_gap_eV": 0.11, "onset_of_direct_absorption_at_10_per_μm_eV": 6.85, "direct_absorption_at_589_nm_per_μm": 0, "efficiency_of_an_ideal_solar_cell_0.5_μm_thick_by_direct_absorption_percent": 0.0}, "structure": {"cell": {"a": 6.825, "c": 9.182}, "sites": [["C", "2b", "1/3", "2/3", 0], ["C", "6c", 0.1905, 0.8095, 0.257], ["H", "6c", 0.191, 0.809, 0.376], ["H", "6c", 0.4204, 0.5796, 0.9606], ["H", "12d", 0.0177, 0.3, 0.2152], ["P", "2b", "1/3", "2/3", 0.1948], ["Cl", "2b", "1/3", "2/3", 0.6054]], "relaxed_in": "r²SCAN+rVV10", "starting_structure": "a guess, made by putting other elements into another crystal's structure, and relaxing or resizing it with learned potentials"}, "ground_state": {"method": "r²SCAN+rVV10", "program": "dft", "energy_above_hull_meV_per_atom": 0, "magnetic_order": "none"}, "notes_on_the_results": {"notes": ["Every transition is moved up by 0.89 eV, which makes the least direct gap 6.25 eV, as in HSE06. The band gap in HSE06 is 6.22 eV, and without phonons nothing is absorbed between the two.", "The transition across r²SCAN+rVV10's least direct gap, at Γ, is forbidden or nearly so: its Kane energy 2|p|²/m is under 0.01 eV. The first transition at that point whose mean Kane energy is 1 eV or more lies 0.07 eV higher.", "The polarisations' onsets lie close together: their spread, from where one reaches 1 per μm to where all do, is 0.03 eV.", "Up to 13 eV, the mean ε₂, smoothed by 0.1 eV, has a peak of 4.8 at 12.1 eV."]}, "run_times": {"this_property": ["HSE06 single point with band energies (36 atoms, 18 k-points, bands at 2 k-points): 17 s on 16 vCPUs (Intel Xeon).", "r²SCAN+rVV10 single point with independent-particle optics (36 atoms, 48 k-points, 129 bands, k·p interpolation between the k-points): 64 s on 4 vCPUs (Intel Xeon).", "r²SCAN+rVV10 single point with independent-particle optics (36 atoms, 48 k-points, 1 k-point for the optics, 60 empty bands): 37 s on 4 vCPUs (Intel Xeon).", "Together these used 11 vCPU-minutes."]}}